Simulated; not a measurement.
{"formula": "Ca2InSbO6", "space_group": "P2_1/c", "property": "infrared spectrum", "method": {"name": "r²SCAN, from the harmonic vibrations at Γ and the Born charges", "program": "dft", "known_error": "In our tests of r²SCAN on 200 measured infrared and Raman lines of 41 crystals, half of the frequencies were within 1.6% and nine in ten within 7%, soft ones worst, but no intensity was compared with a measurement."}, "notes": ["By symmetry, the optical modes are 12Ag + 12Bg, seen in Raman spectra alone; and 17Au + 16Bu, seen in infrared spectra alone.", "Only a few kinds of bond are examined in naming a mode's motion, so it may also stretch others.", "The lines are at their harmonic, transverse frequencies. Stability away from Γ wasn't calculated. Intensities are areas, averaged over directions and for a mole of the formula as it's written. A relative one has the largest as 100, and is null where symmetry forbids the line. Brackets give the direction of the field that is absorbed. Only the main shares of the kinetic energy are given.", "The values leave out spin–orbit coupling.", "The remaining notes are on the crystal's structure and ground state.", "The gap in r²SCAN is typically 20 to 30% too narrow, by our tests."], "caution": "Some of these results are doubtful; see the notes after them.", "structure": {"cell": {"a": 5.521, "b": 5.712, "c": 9.638, "beta": 124.82}, "sites": [["Ca", "4e", 0.2336, 0.0548, 0.7485], ["In", "2a", 0, 0, 0], ["Sb", "2d", 0.5, 0, 0.5], ["O", "4e", 0.1559, 0.1899, 0.4479], ["O", "4e", 0.2557, 0.7121, 0.4407], ["O", "4e", 0.3677, 0.0422, 0.2613]], "relaxed_in": "r²SCAN", "starting_structure": "a calculated one from the Open Quantum Materials Database"}, "values": {"infrared_active_lines": 33, "strongest_line_cm-1": 398, "its_intensity_km_per_mol": 991, "total_intensity_km_per_mol": 7208, "highest_polar_longitudinal_frequency_cm-1": 726, "lines": [{"frequency_cm-1": 99, "symmetry": "Au (∥ b)", "relative_intensity": 0, "raman_active": false, "kinetic_energy": "Sb 34%, O 31%, In 21%"}, {"frequency_cm-1": 109, "symmetry": "Bu (⊥ b)", "relative_intensity": 16, "raman_active": false, "kinetic_energy": "O 35%, Sb 30%, In 29%"}, {"frequency_cm-1": 131, "symmetry": "Au (∥ b)", "relative_intensity": 4, "raman_active": false, "kinetic_energy": "In 53%, Ca 26%"}, {"frequency_cm-1": 140, "symmetry": "Bu (⊥ b)", "relative_intensity": 10, "raman_active": false, "kinetic_energy": "In 45%, Ca 34%"}, {"frequency_cm-1": 145, "symmetry": "Au (∥ b)", "relative_intensity": 0, "raman_active": false, "kinetic_energy": "In 62%, Sb 23%"}, {"frequency_cm-1": 154, "symmetry": "Ag", "relative_intensity": null, "raman_active": true, "kinetic_energy": "O 68%, Ca 32%"}, {"frequency_cm-1": 157, "symmetry": "Ag", "relative_intensity": null, "raman_active": true, "kinetic_energy": "Ca 59%, O 41%"}, {"frequency_cm-1": 159, "symmetry": "Bg", "relative_intensity": null, "raman_active": true, "kinetic_energy": "O 71%, Ca 29%"}, {"frequency_cm-1": 163, "symmetry": "Bu (⊥ b)", "relative_intensity": 25, "raman_active": false, "kinetic_energy": "Ca 53%, Sb 21%, O 18%"}, {"frequency_cm-1": 169, "symmetry": "Au (∥ b)", "relative_intensity": 0, "raman_active": false, "kinetic_energy": "Ca 74%"}, {"frequency_cm-1": 188, "symmetry": "Ag", "relative_intensity": null, "raman_active": true, "kinetic_energy": "Ca 91%"}, {"frequency_cm-1": 192, "symmetry": "Bg", "relative_intensity": null, "raman_active": true, "kinetic_energy": "Ca 76%, O 24%"}, {"frequency_cm-1": 196, "symmetry": "Bu (⊥ b)", "relative_intensity": 27, "raman_active": false, "kinetic_energy": "Ca 55%, O 29%"}, {"frequency_cm-1": 197, "symmetry": "Au (∥ b)", "relative_intensity": 14, "raman_active": false, "kinetic_energy": "Sb 41%, O 34%, In 23%"}, {"frequency_cm-1": 207, "symmetry": "Bu (⊥ b)", "relative_intensity": 31, "raman_active": false, "kinetic_energy": "In 56%, O 22%, Sb 17%"}, {"frequency_cm-1": 212, "symmetry": "Au (∥ b)", "relative_intensity": 0, "raman_active": false, "kinetic_energy": "Ca 53%, In 25%, O 19%"}, {"frequency_cm-1": 213, "symmetry": "Bu (⊥ b)", "relative_intensity": 30, "raman_active": false, "kinetic_energy": "In 58%, O 24%"}, {"frequency_cm-1": 215, "symmetry": "Au (∥ b)", "relative_intensity": 0, "raman_active": false, "kinetic_energy": "O 56%, In 21%"}, {"frequency_cm-1": 222, "symmetry": "Bg", "relative_intensity": null, "raman_active": true, "kinetic_energy": "Ca 51%, O 49%"}, {"frequency_cm-1": 225, "symmetry": "Bg", "relative_intensity": null, "raman_active": true, "kinetic_energy": "Ca 51%, O 49%"}, {"frequency_cm-1": 244, "symmetry": "Au (∥ b)", "relative_intensity": 29, "raman_active": false, "kinetic_energy": "Sb 35%, In 25%, O 21%"}, {"frequency_cm-1": 258, "symmetry": "Bg", "relative_intensity": null, "raman_active": true, "kinetic_energy": "Ca 60%, O 40%"}, {"frequency_cm-1": 262, "symmetry": "Ag", "relative_intensity": null, "raman_active": true, "kinetic_energy": "Ca 68%, O 32%"}, {"frequency_cm-1": 267, "symmetry": "Ag", "relative_intensity": null, "raman_active": true, "kinetic_energy": "O 68%, Ca 32%"}, {"frequency_cm-1": 269, "symmetry": "Bu (⊥ b)", "relative_intensity": 3, "raman_active": false, "kinetic_energy": "Ca 38%, Sb 26%, O 23%"}, {"frequency_cm-1": 278, "symmetry": "Au (∥ b)", "relative_intensity": 3, "raman_active": false, "kinetic_energy": "O 79%"}, {"frequency_cm-1": 286, "symmetry": "Bu (⊥ b)", "relative_intensity": 3, "raman_active": false, "kinetic_energy": "O 50%, Sb 31%"}, {"frequency_cm-1": 311, "symmetry": "Ag", "relative_intensity": null, "raman_active": true, "kinetic_energy": "O 88%"}, {"frequency_cm-1": 312, "symmetry": "Au (∥ b)", "relative_intensity": 12, "raman_active": false, "kinetic_energy": "Ca 41%, O 34%"}, {"frequency_cm-1": 315, "symmetry": "Bu (⊥ b)", "relative_intensity": 1, "raman_active": false, "kinetic_energy": "O 46%, Ca 31%, Sb 21%"}, {"frequency_cm-1": 317, "symmetry": "Bg", "relative_intensity": null, "raman_active": true, "kinetic_energy": "O 79%, Ca 21%"}, {"frequency_cm-1": 336, "symmetry": "Au (∥ b)", "relative_intensity": 82, "raman_active": false, "kinetic_energy": "O 55%, Sb 37%"}, {"frequency_cm-1": 366, "symmetry": "Bu (⊥ b)", "relative_intensity": 27, "raman_active": false, "kinetic_energy": "O 64%, Sb 21%"}, {"frequency_cm-1": 367, "symmetry": "Au (∥ b)", "relative_intensity": 4, "raman_active": false, "kinetic_energy": "O 86%"}, {"frequency_cm-1": 372, "symmetry": "Ag", "relative_intensity": null, "raman_active": true, "kinetic_energy": "O 93%"}, {"frequency_cm-1": 384, "symmetry": "Bu (⊥ b)", "relative_intensity": 76, "raman_active": false, "kinetic_energy": "O 78%, Sb 16%"}, {"frequency_cm-1": 389, "symmetry": "Bg", "relative_intensity": null, "raman_active": true, "kinetic_energy": "O 94%"}, {"frequency_cm-1": 398, "symmetry": "Bu (⊥ b)", "relative_intensity": 100, "raman_active": false, "kinetic_energy": "O 80%"}, {"frequency_cm-1": 428, "symmetry": "Au (∥ b)", "relative_intensity": 5, "raman_active": false, "kinetic_energy": "O 79%"}, {"frequency_cm-1": 431, "symmetry": "Bu (⊥ b)", "relative_intensity": 0, "raman_active": false, "kinetic_energy": "O 88%"}, {"frequency_cm-1": 435, "symmetry": "Bg", "relative_intensity": null, "raman_active": true, "kinetic_energy": "O 97%"}, {"frequency_cm-1": 435, "symmetry": "Ag", "relative_intensity": null, "raman_active": true, "kinetic_energy": "O 100%"}, {"frequency_cm-1": 441, "symmetry": "Ag", "relative_intensity": null, "raman_active": true, "kinetic_energy": "O 100%"}, {"frequency_cm-1": 466, "symmetry": "Bg", "relative_intensity": null, "raman_active": true, "kinetic_energy": "O 99%"}, {"frequency_cm-1": 488, "symmetry": "Au (∥ b)", "relative_intensity": 12, "raman_active": false, "kinetic_energy": "O 85%"}, {"frequency_cm-1": 516, "symmetry": "Ag", "relative_intensity": null, "raman_active": true, "kinetic_energy": "O 100%", "motion": "stretches Sb–O"}, {"frequency_cm-1": 523, "symmetry": "Bg", "relative_intensity": null, "raman_active": true, "kinetic_energy": "O 100%", "motion": "stretches Sb–O"}, {"frequency_cm-1": 524, "symmetry": "Ag", "relative_intensity": null, "raman_active": true, "kinetic_energy": "O 100%", "motion": "stretches Sb–O"}, {"frequency_cm-1": 611, "symmetry": "Bu (⊥ b)", "relative_intensity": 13, "raman_active": false, "kinetic_energy": "O 94%", "motion": "stretches Sb–O"}, {"frequency_cm-1": 613, "symmetry": "Au (∥ b)", "relative_intensity": 13, "raman_active": false, "kinetic_energy": "O 92%", "motion": "stretches Sb–O"}, {"frequency_cm-1": 617, "symmetry": "Au (∥ b)", "relative_intensity": 65, "raman_active": false, "kinetic_energy": "O 93%", "motion": "stretches Sb–O"}, {"frequency_cm-1": 623, "symmetry": "Bu (⊥ b)", "relative_intensity": 59, "raman_active": false, "kinetic_energy": "O 94%", "motion": "stretches Sb–O"}, {"frequency_cm-1": 636, "symmetry": "Au (∥ b)", "relative_intensity": 6, "raman_active": false, "kinetic_energy": "O 94%", "motion": "stretches Sb–O"}, {"frequency_cm-1": 644, "symmetry": "Bu (⊥ b)", "relative_intensity": 57, "raman_active": false, "kinetic_energy": "O 95%", "motion": "stretches Sb–O"}, {"frequency_cm-1": 678, "symmetry": "Bg", "relative_intensity": null, "raman_active": true, "kinetic_energy": "O 97%", "motion": "stretches Sb–O"}, {"frequency_cm-1": 709, "symmetry": "Bg", "relative_intensity": null, "raman_active": true, "kinetic_energy": "O 100%", "motion": "stretches Sb–O"}, {"frequency_cm-1": 720, "symmetry": "Ag", "relative_intensity": null, "raman_active": true, "kinetic_energy": "O 100%", "motion": "stretches Sb–O"}]}, "ground_state": {"method": "r²SCAN", "program": "dft", "energy_above_hull_meV_per_atom": 0, "magnetic_order": "none"}, "notes_on_the_results": {"notes": ["The second strongest line, at 336 cm⁻¹, is 82% as strong as the strongest, so a small error could make them change places.", "The Born charges, as means over directions and each element's atoms, are 2.42 for Ca, 3.53 for In, 4.70 for Sb and −2.18 for O. A line's dipole needn't follow from the mean Born charges, since their principal values run from −2.95 to −1.67 for O."]}, "run_times": {"this_property": ["r²SCAN DFPT Γ-point phonons, permittivity and Born charges with their ground state (20 atoms, 36 k-points, further k-points of its own for the field's response): 73 s on 16 vCPUs (Intel Xeon)."]}}